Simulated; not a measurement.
{"film": "amorphous Al₂O₃", "guest": "Mo", "charge": "+3", "method": "Plane-wave PAW DFT in our DFT code, at Γ, in fixed periodic cells with one added atom of the guest. Many starts were proposed by a learned potential, and r²SCAN found every structure here, with a cutoff of 330 eV, coarse grids and a held total spin. Energies are single points at those structures, with a free spin and the program's search for lower electronic states, in r²SCAN, r²SCAN+rVV10 and PBEsol at 570 eV, and in HSE06 and DD-PBE0 at 510 eV. (The cutoffs are smooth, and the program's warnings quote their upper ends, 10% higher.) Another method may prefer another site, spin or path than r²SCAN's. DD-PBE0 is PBE0 with 1/ε∞ of exact exchange, here 0.36. A full shell with a wide gap was tested for a magnetic state only in r²SCAN. There is no spin–orbit coupling, and no thermal or zero-point term. A cell's highest filled and lowest empty Kohn–Sham levels are given where they lie at the guest, shifted for its images, which can put them outside the gap.", "cells": "The film is modelled by 6 periodic cells, with no surface, which were chosen from 8 for a low energy and a wide gap. First the learned potential PET-MAD-S 1.6 quenched them from the melt at a median rate of about 60 K/ps, with springs to keep hot anions from pairing. r²SCAN, in an earlier build of our DFT code, then aged each by keeping whichever of over 100 local disturbances lowered it, and r²SCAN+rVV10 relaxed it to zero stress. This record uses 4 of them.", "check_against_measurements": "This film and charge haven't been checked. In the method's main check, which it missed, singly charged ions' barriers in SiO₂ and As₂Se₃ were about a quarter too low. Six looser comparisons were from 56% too low to 31% too high, and four disputed or doubtful measurements were missed by factors of 2 to 9.", "known_errors": "Cells' barriers scatter by a median 21% of their mean. A missed chain leaves a barrier too high, and a missed site too low. Searched twice as hard from another seed, 11 barriers under 2.8 eV moved by a mean of 7% (37% at worst). Higher ones are usually too high: 11 moved by a mean of 12% (39% at worst), mostly downwards. The RPA, at r²SCAN's structures, differed from 113 full shells' barriers by a mean of 4%, and VASP's r²SCAN from 14 barriers by 1%. In cells four times as large, 9 barriers at charge +1 moved by a mean of 1.4%, and 3 other saddles weren't found again. Real films have rarer and deeper traps, and other defects, than a few small cells do.", "film_alone": {"atoms_in_a_cell": {"Al": 44, "O": 66}, "density_g_per_cm3": 3.18, "r²SCAN_permittivity_at_Γ_as_a_median_of_three_cells": {"static": 7.99, "optical": 2.79}, "gap_at_Γ_eV": {"r²SCAN": 4.46, "r²SCAN+rVV10": 4.38, "PBEsol": 3.7, "HSE06": 5.53, "DD-PBE0": 7.41}}, "definitions": "A cell's barrier is the highest top on the lowest chain of hops found that takes the guest from its lowest site to a site at least 10 Å away, and counts from the lowest site. The search, in r²SCAN, pulled the guest from the low sites in many directions, ran elastic bands between some of them, converged the saddles that mattered, and relaxed to both sides of each. The other methods were run only at the first site and r²SCAN's one or two highest tops, so they can miss their own highest. It's that atom's own barrier, with no field and no other defect. The charge is the whole cell's, and the barrier has no correction for its images. The film's strain energy is that of its atoms as they stand, with the guest taken away, over the untouched film. Its lasting change compares the last site with the first, each emptied and relaxed. Two of the film's atoms count as bonded up to 0.33 Å over their covalent radii's sum, unless both are Si, Ge, B or P and they share two or more N, O or C neighbours. A bond is listed as broken or made only if their distance also changes by over 0.5 Å, and a metal's contacts with metals, Si or Ge aren't listed.", "this_charge's_mean_energy_over_the_stablest_at_mid-gap_eV": {"r²SCAN": 0.0, "HSE06": 0.0}, "methods_spread_percent_of_r²SCAN's": 7, "methods_agree_on_the_cells'_order": false, "rates": {"about": "log₁₀ of the rate a second of such a move, from each method's mean barrier, with an assumed prefactor of 10¹³ a second, no field, and the film and the charge unchanged. An error of 0.2 eV is 1.5 powers of ten at 400 °C.", "100 °C": {"r²SCAN": -45.1, "r²SCAN+rVV10": -45.2, "PBEsol": -41.3, "HSE06": -44.4, "DD-PBE0": -45.1, "r²SCAN's_slowest_and_fastest_cells": [-58.9, -36.4]}, "400 °C": {"r²SCAN": -19.2, "r²SCAN+rVV10": -19.3, "PBEsol": -17.1, "HSE06": -18.8, "DD-PBE0": -19.2, "r²SCAN's_slowest_and_fastest_cells": [-26.9, -14.4]}}, "by_cell": {"cell 1": {"search": "4 paths that a learned potential proposed, 476 pulls and 17 bands met 215 sites and 45 converged saddles, in 17,848 force calls, of which the last 4,519 gained little or nothing.", "r²SCAN": {"lowest_site": {"film's_bonds_changed": {"broken": {"Al–O": 9}, "made": {"Al–O": 6}}, "neighbours_Å": "O 2.02, O 2.11, O 2.13, O 2.20, O 2.29, O 2.76", "guest's_Bader_charge_e": 1.86, "cell's_moment_μB": 3.0, "guest's_Hirshfeld_moment_μB": 2.5, "highest_filled_level": {"over_the_film's_valence_edge_eV": 0.6, "share_on_the_guest": 0.69}, "lowest_empty_level": {"over_the_film's_valence_edge_eV": 3.2, "share_on_the_guest": 0.48}, "film's_strain_energy_eV": 6.24, "atoms_within_3.6_Å_of_the_guest_xyz": "O -0.84 -0.76 -1.67; O 0.79 1.19 -1.56; O -1.62 1.27 -0.56; O 1.58 -1.43 0.55; O -1.56 -0.29 1.66; Al -0.94 1.11 -2.24; O 1.73 1.96 0.87; Al -2.81 0.82 0.64; Al 1.42 2.71 -0.74; Al -2.31 -1.96 0.95; O 2.29 -0.91 -2.16; Al 0.98 -2.96 1.19; O -0.80 -2.98 1.37; Al 3.04 -1.50 -0.60; O -0.15 3.47 -0.33; O -3.40 -0.87 0.09; Al -2.16 -1.89 -2.02"}, "highest_top": {"distance_from_the_lowest_site_Å": 6.7, "film's_bonds_changed_since_then": {"broken": {"Al–O": 9}, "made": {"Al–O": 11}}, "neighbours_Å": "O 1.93, O 1.94, O 2.25, O 2.42, O 2.76", "guest's_Bader_charge_e": 1.78, "cell's_moment_μB": 3.0, "guest's_Hirshfeld_moment_μB": 2.47, "highest_filled_level": {"over_the_film's_valence_edge_eV": 0.66, "share_on_the_guest": 0.64}, "lowest_empty_level": {"over_the_film's_valence_edge_eV": 2.06, "share_on_the_guest": 0.59}, "film's_strain_energy_eV": 7.14, "atoms_within_3.6_Å_of_the_guest_xyz": "O -0.84 0.23 -1.73; O 0.23 -1.55 1.13; O 1.58 1.30 0.92; O -0.77 2.26 0.37; Al -0.84 2.03 -1.51; Al 0.23 1.99 1.87; O -0.47 0.55 2.66; O 0.43 -2.67 -1.09; O -2.07 -1.94 -0.82; O 0.97 2.16 -1.76; Al -0.80 -2.85 0.20; O 2.87 -0.92 -0.15; Al 0.55 -1.14 2.89; Al 2.90 0.14 1.25; Al -1.59 -1.24 -2.53; Al 2.10 -2.45 -0.67; O -2.95 1.22 1.51; O -2.63 2.10 -1.22"}, "hops": [{"top_eV": 2.94, "neighbours_at_the_top_Å": "O 1.97, O 1.98, O 2.01, O 2.03", "next_site_eV": 1.82, "neighbours_there_Å": "O 2.07, O 2.13, O 2.20, O 2.21, O 2.21, O 2.24", "guest_moves_Å": 6.3, "film's_largest_move_Å": 1.6, "lesser_sites_passed": 11}, {"top_eV": 4.13, "neighbours_at_the_top_Å": "O 1.93, O 1.94, O 2.25, O 2.42, O 2.76", "next_site_eV": 2.54, "neighbours_there_Å": "O 2.02, O 2.02, O 2.21, O 2.22, O 2.34, O 2.41", "guest_moves_Å": 2.4, "film's_largest_move_Å": 1.0, "lesser_sites_passed": 1}, {"top_eV": 3.48, "neighbours_at_the_top_Å": "O 1.97, O 2.12, O 2.17, O 2.25, O 2.35", "next_site_eV": 2.57, "neighbours_there_Å": "O 2.08, O 2.12, O 2.17, O 2.18, O 2.19, O 2.34", "guest_moves_Å": 1.3, "film's_largest_move_Å": 1.2, "lesser_sites_passed": 1}, {"top_eV": 3.91, "top_is": "the highest point of a pull or a band, as no saddle converged", "neighbours_at_the_top_Å": "O 2.00, O 2.03, O 2.19, O 2.44, O 2.44, O 2.48, O 2.54", "next_site_eV": 2.94, "neighbours_there_Å": "O 2.06, O 2.08, O 2.11, O 2.12, O 2.24, O 2.53", "guest_moves_Å": 1.7, "film's_largest_move_Å": 1.5, "lesser_sites_passed": 2}, {"top_eV": 3.68, "top_is": "the highest point of a pull or a band, as no saddle converged", "neighbours_at_the_top_Å": "O 2.02, O 2.04, O 2.08, O 2.10, O 2.12", "next_site_eV": 2.77, "neighbours_there_Å": "O 2.02, O 2.06, O 2.06, O 2.14, O 2.16, O 2.25", "guest_moves_Å": 1.6, "film's_largest_move_Å": 1.3, "lesser_sites_passed": 1}, {"top_eV": 3.95, "top_is": "the highest point of a pull or a band, as no saddle converged", "neighbours_at_the_top_Å": "O 1.99, O 2.02, O 2.08, O 2.12, O 2.20, O 2.60", "next_site_eV": 2.59, "neighbours_there_Å": "O 2.02, O 2.06, O 2.09, O 2.10, O 2.19, O 2.38", "guest_moves_Å": 1.4, "film's_largest_move_Å": 1.8}], "film's_bonds_changed_at_the_end": {"broken": {"Al–O": 17}, "made": {"Al–O": 14}}, "lasting_change_in_the_film_eV": 4.68}}, "cell 2": {"search": "14 paths that a learned potential proposed, 491 pulls and 19 bands met 301 sites and 71 converged saddles, in 22,387 force calls, of which the last 5,376 gained little or nothing. It had gone on from a lower site that was found after it first ended.", "r²SCAN": {"lowest_site": {"film's_bonds_changed": {"broken": {"Al–O": 9}, "made": {"Al–O": 8}}, "neighbours_Å": "O 2.07, O 2.08, O 2.09, O 2.17, O 2.24, O 2.25", "guest's_Bader_charge_e": 1.83, "cell's_moment_μB": 3.0, "guest's_Hirshfeld_moment_μB": 2.35, "highest_filled_level": {"over_the_film's_valence_edge_eV": 0.51, "share_on_the_guest": 0.64}, "lowest_empty_level": {"over_the_film's_valence_edge_eV": 2.77, "share_on_the_guest": 0.63}, "film's_strain_energy_eV": 4.62, "atoms_within_3.6_Å_of_the_guest_xyz": "O 0.11 2.05 -0.18; O -1.50 0.61 1.30; O 0.15 -2.05 0.36; O -1.96 -0.49 -0.78; O 1.09 -0.69 -1.83; O 1.45 -0.39 1.68; Al -0.05 -1.60 2.13; Al 0.56 -2.32 -1.28; Al -1.49 2.22 0.58; Al -2.81 -0.74 0.94; Al 1.76 2.53 -0.57; O 0.55 1.73 -2.80; O -1.92 -1.99 1.88; O -0.89 -2.52 -2.24; Al 2.85 -0.24 -2.01; Al -3.15 0.68 -1.49; O 3.03 1.42 -1.30; Al 3.20 -1.01 1.29"}, "highest_top": {"distance_from_the_lowest_site_Å": 9.2, "film's_bonds_changed_since_then": {"broken": {"Al–O": 11}, "made": {"Al–O": 8}}, "neighbours_Å": "O 2.02, O 2.03, O 2.04, O 2.07, O 2.14", "guest's_Bader_charge_e": 1.76, "cell's_moment_μB": 3.0, "guest's_Hirshfeld_moment_μB": 2.33, "highest_filled_level": {"over_the_film's_valence_edge_eV": 0.1, "share_on_the_guest": 0.63}, "lowest_empty_level": {"over_the_film's_valence_edge_eV": 2.59, "share_on_the_guest": 0.6}, "film's_strain_energy_eV": 7.24, "atoms_within_3.6_Å_of_the_guest_xyz": "O 0.59 -0.74 -1.79; O -0.14 -0.14 2.02; O -1.81 0.18 -0.91; O -0.82 1.82 0.55; O 1.97 -0.54 0.65; Al -1.39 1.90 -1.16; Al 2.23 -1.01 -1.11; Al -1.54 1.13 1.99; Al -1.16 -0.46 -2.47; Al 1.59 0.39 2.49; O 1.40 -2.70 -0.42; O 1.21 2.54 -1.32; O -1.62 -2.29 -1.54; O -0.81 1.45 -2.73; Al 1.89 -2.24 1.44; O 3.10 0.57 -1.24; Al -0.04 -3.08 -1.43; O 2.33 1.81 1.76; Al -0.56 -1.64 3.02"}, "hops": [{"top_eV": 2.65, "neighbours_at_the_top_Å": "O 2.01, O 2.01, O 2.11, O 2.16, O 2.16, O 2.65", "next_site_eV": 1.71, "neighbours_there_Å": "O 2.05, O 2.07, O 2.12, O 2.16, O 2.18, O 2.18", "guest_moves_Å": 2.3, "film's_largest_move_Å": 1.2, "lesser_sites_passed": 4}, {"top_eV": 3.52, "neighbours_at_the_top_Å": "O 1.92, O 1.96, O 2.14, O 2.27", "next_site_eV": 0.34, "neighbours_there_Å": "O 2.01, O 2.07, O 2.09, O 2.13, O 2.26, O 2.27", "guest_moves_Å": 3.0, "film's_largest_move_Å": 1.1, "lesser_sites_passed": 4}, {"top_eV": 1.9, "top_is": "the highest point of a pull or a band, as no saddle converged", "neighbours_at_the_top_Å": "O 2.01, O 2.02, O 2.10, O 2.20, O 2.33, O 2.66", "next_site_eV": 0.69, "neighbours_there_Å": "O 2.05, O 2.10, O 2.11, O 2.18, O 2.24, O 2.28", "guest_moves_Å": 1.8, "film's_largest_move_Å": 0.8, "lesser_sites_passed": 1}, {"top_eV": 3.38, "neighbours_at_the_top_Å": "O 2.02, O 2.17, O 2.17, O 2.19, O 2.47, O 2.71, O 2.78", "next_site_eV": 2.55, "neighbours_there_Å": "O 2.00, O 2.07, O 2.15, O 2.26, O 2.30, O 2.40", "guest_moves_Å": 2.1, "film's_largest_move_Å": 1.0}, {"top_eV": 3.3, "neighbours_at_the_top_Å": "O 2.00, O 2.04, O 2.20, O 2.20, O 2.53", "next_site_eV": 2.77, "neighbours_there_Å": "O 1.97, O 2.04, O 2.10, O 2.11", "guest_moves_Å": 1.1, "film's_largest_move_Å": 0.9, "lesser_sites_passed": 2}, {"top_eV": 4.1, "neighbours_at_the_top_Å": "O 2.02, O 2.03, O 2.04, O 2.07, O 2.14", "next_site_eV": 3.31, "neighbours_there_Å": "O 2.07, O 2.08, O 2.10, O 2.10, O 2.17, Al 2.48, O 2.55, O 2.73", "guest_moves_Å": 2.6, "film's_largest_move_Å": 1.2, "lesser_sites_passed": 4}], "film's_bonds_changed_at_the_end": {"broken": {"Al–O": 11}, "made": {"Al–O": 8}}, "lasting_change_in_the_film_eV": 0.23}}, "cell 3": {"search": "6 paths that a learned potential proposed, 263 pulls and 20 bands met 245 sites and 45 converged saddles, in 18,349 force calls, of which the last 428 gained little or nothing.", "r²SCAN": {"lowest_site": {"film's_bonds_changed": {"broken": {"Al–O": 16}, "made": {"Al–O": 18}}, "neighbours_Å": "O 2.06, O 2.06, O 2.07, O 2.09, O 2.14, O 2.44", "guest's_Bader_charge_e": 1.88, "cell's_moment_μB": 3.0, "guest's_Hirshfeld_moment_μB": 2.38, "highest_filled_level": {"over_the_film's_valence_edge_eV": 0.84, "share_on_the_guest": 0.66}, "lowest_empty_level": {"over_the_film's_valence_edge_eV": 2.91, "share_on_the_guest": 0.44}, "film's_strain_energy_eV": 5.36, "atoms_within_3.6_Å_of_the_guest_xyz": "O 1.22 -0.57 -1.55; O -0.10 1.91 -0.79; O -1.34 -0.52 -1.49; O 1.54 0.05 1.40; O 0.34 -2.07 0.44; O -1.20 1.34 1.65; Al 1.28 -1.67 2.04; Al -0.15 -0.78 -2.87; Al -2.79 -0.87 -0.63; O -0.61 -1.31 2.65; Al 0.95 -2.65 -1.12; Al -0.02 2.81 1.44; Al 3.11 0.51 0.73; Al 1.52 2.73 -1.09; O 2.91 1.40 -0.86; Al -0.89 0.32 3.22; O 1.57 3.01 0.67; Al -0.78 2.42 -2.38; Al 2.54 0.29 -2.45; O -2.74 -2.22 0.46; Al -1.81 -2.43 1.92; O -0.35 1.05 -3.42"}, "highest_top": {"distance_from_the_lowest_site_Å": 5.7, "film's_bonds_changed_since_then": {"broken": {"Al–O": 6}, "made": {"Al–O": 5}}, "neighbours_Å": "O 1.93, O 2.01, O 2.01, O 2.31", "guest's_Bader_charge_e": 1.76, "cell's_moment_μB": 3.0, "guest's_Hirshfeld_moment_μB": 2.41, "highest_filled_level": {"over_the_film's_valence_edge_eV": -0.56, "share_on_the_guest": 0.61}, "lowest_empty_level": {"over_the_film's_valence_edge_eV": 0.93, "share_on_the_guest": 0.6}, "film's_strain_energy_eV": 6.1, "atoms_within_3.6_Å_of_the_guest_xyz": "O -1.47 0.24 -1.22; O 0.63 -1.16 1.52; O 1.98 -0.05 -0.38; O -1.88 0.21 1.32; Al -0.76 -0.60 2.48; O 0.39 1.08 2.58; Al 2.15 0.98 1.59; Al -0.87 -0.68 -2.73; O -1.66 -2.22 1.00; Al -2.75 -1.09 0.27; Al 2.02 0.30 -2.22; O -1.16 2.85 0.83; O 0.54 0.20 -3.23; O 1.28 -3.01 -0.35; O -0.82 -2.38 -2.17; Al 2.68 -1.88 -0.60; O 2.00 2.57 0.85; O 1.67 2.09 -2.11; O 2.09 -1.66 -2.34; Al -2.55 1.89 -1.62; Al 1.44 -2.86 1.57"}, "hops": [{"top_eV": 1.21, "neighbours_at_the_top_Å": "O 2.07, O 2.08, O 2.11, O 2.12, O 2.30, O 2.40", "next_site_eV": 0.72, "neighbours_there_Å": "O 2.02, O 2.06, O 2.07, O 2.12, O 2.33", "guest_moves_Å": 0.5, "film's_largest_move_Å": 1.0, "lesser_sites_passed": 1}, {"top_eV": 2.46, "neighbours_at_the_top_Å": "O 1.87, O 1.99, O 2.13, O 2.52, O 2.68", "next_site_eV": 1.62, "neighbours_there_Å": "O 1.98, O 2.08, O 2.13, O 2.14, O 2.18", "guest_moves_Å": 2.6, "film's_largest_move_Å": 0.7, "lesser_sites_passed": 1}, {"top_eV": 3.99, "neighbours_at_the_top_Å": "O 1.97, O 1.97, O 2.06, O 2.14, O 2.61", "next_site_eV": 2.0, "neighbours_there_Å": "O 1.99, O 2.03, O 2.14, O 2.15, O 2.29, O 2.31", "guest_moves_Å": 2.5, "film's_largest_move_Å": 0.8, "lesser_sites_passed": 2}, {"top_eV": 5.32, "neighbours_at_the_top_Å": "O 1.93, O 2.01, O 2.01, O 2.31", "next_site_eV": 3.84, "neighbours_there_Å": "O 2.01, O 2.10, O 2.12, O 2.13, O 2.19, O 2.49", "guest_moves_Å": 2.0, "film's_largest_move_Å": 1.2}, {"top_eV": 4.82, "top_is": "the highest point of a pull or a band, as no saddle converged", "neighbours_at_the_top_Å": "O 2.10, O 2.13, O 2.22, O 2.28, O 2.29, O 2.37, Al 2.54, O 2.73", "next_site_eV": 2.35, "neighbours_there_Å": "O 2.07, O 2.10, O 2.13, O 2.15, O 2.15, O 2.37", "guest_moves_Å": 2.2, "film's_largest_move_Å": 1.1, "lesser_sites_passed": 2}, {"top_eV": 4.98, "neighbours_at_the_top_Å": "O 1.97, O 2.04, O 2.06, O 2.20, O 2.47, O 2.57", "next_site_eV": 2.22, "neighbours_there_Å": "O 2.11, O 2.13, O 2.14, O 2.14, O 2.15, O 2.31", "guest_moves_Å": 3.1, "film's_largest_move_Å": 0.7, "lesser_sites_passed": 1}], "film's_bonds_changed_at_the_end": {"broken": {"Al–O": 3}, "made": {"Al–O": 4}}, "lasting_change_in_the_film_eV": -0.51}}, "cell 4": {"search": "9 paths that a learned potential proposed, 437 pulls and 16 bands met 234 sites and 48 converged saddles, in 17,572 force calls, of which the last 4,482 gained little or nothing.", "r²SCAN": {"lowest_site": {"film's_bonds_changed": {"broken": {"Al–O": 11}, "made": {"Al–O": 11}}, "neighbours_Å": "O 2.10, O 2.11, O 2.15, O 2.17, O 2.20, O 2.38", "guest's_Bader_charge_e": 1.95, "cell's_moment_μB": 3.0, "guest's_Hirshfeld_moment_μB": 2.49, "highest_filled_level": {"over_the_film's_valence_edge_eV": 0.16, "share_on_the_guest": 0.7}, "film's_strain_energy_eV": 5.91, "atoms_within_3.6_Å_of_the_guest_xyz": "O -0.90 0.37 1.87; O 1.58 -0.29 -1.37; O -0.24 -2.09 0.45; O 0.17 2.16 0.16; O 1.58 -0.53 1.44; O -1.60 0.48 -1.69; Al -0.82 2.14 1.65; Al 1.40 -2.31 1.36; Al -0.03 -0.52 3.13; Al 2.95 0.82 -1.02; Al 1.30 -1.63 -2.51; Al -1.23 -2.88 1.74"}, "highest_top": {"distance_from_the_lowest_site_Å": 0.8, "film's_bonds_changed_since_then": {"broken": {"Al–O": 8}, "made": {"Al–O": 7}}, "neighbours_Å": "O 1.95, O 2.01, O 2.02, O 2.24, O 2.42, O 2.62", "guest's_Bader_charge_e": 1.87, "cell's_moment_μB": 3.0, "guest's_Hirshfeld_moment_μB": 2.39, "highest_filled_level": {"over_the_film's_valence_edge_eV": 0.14, "share_on_the_guest": 0.67}, "lowest_empty_level": {"over_the_film's_valence_edge_eV": 1.9, "share_on_the_guest": 0.61}, "film's_strain_energy_eV": 6.61, "atoms_within_3.6_Å_of_the_guest_xyz": "O 0.41 -1.82 0.57; O -0.11 0.56 1.92; O -1.16 0.65 -1.53; O 1.49 0.12 -1.67; O 1.02 2.19 0.13; O 2.37 -0.26 1.08; Al 2.55 1.02 -0.37; Al 0.03 2.30 1.64; Al 0.07 1.13 -2.67; Al 2.15 -2.05 1.28; Al 0.71 -0.38 3.15; O -3.15 -0.81 -0.18; Al -2.92 0.26 -1.53; Al -0.58 -2.85 1.58; Al 1.99 -1.43 -2.57"}, "hops": [{"top_eV": 3.65, "neighbours_at_the_top_Å": "O 1.95, O 2.01, O 2.02, O 2.24, O 2.42, O 2.62", "next_site_eV": 0.98, "neighbours_there_Å": "O 2.02, O 2.10, O 2.11, O 2.12, O 2.13", "guest_moves_Å": 2.1, "film's_largest_move_Å": 2.0, "lesser_sites_passed": 2}, {"top_eV": 2.82, "top_is": "the highest point of a pull or a band, as no saddle converged", "neighbours_at_the_top_Å": "O 1.96, O 2.01, O 2.08, O 2.19, O 2.54, O 2.72", "next_site_eV": 1.26, "neighbours_there_Å": "O 2.03, O 2.05, O 2.08, O 2.19, O 2.23, O 2.30", "guest_moves_Å": 0.3, "film's_largest_move_Å": 1.2, "lesser_sites_passed": 1}, {"top_eV": 2.92, "neighbours_at_the_top_Å": "O 1.85, O 2.00, O 2.01, O 2.70, O 2.77, O 2.79", "next_site_eV": 1.24, "neighbours_there_Å": "O 2.01, O 2.08, O 2.10, O 2.11, O 2.15, O 2.21", "guest_moves_Å": 2.2, "film's_largest_move_Å": 0.5}, {"top_eV": 3.1, "neighbours_at_the_top_Å": "O 1.93, O 2.04, O 2.09, O 2.14, O 2.37", "next_site_eV": 1.77, "neighbours_there_Å": "O 2.00, O 2.04, O 2.10, O 2.13, O 2.24, O 2.39", "guest_moves_Å": 2.7, "film's_largest_move_Å": 0.5, "lesser_sites_passed": 2}, {"top_eV": 3.64, "neighbours_at_the_top_Å": "O 1.89, O 2.03, O 2.14, O 2.23, O 2.48", "next_site_eV": 1.82, "neighbours_there_Å": "O 1.95, O 1.96, O 1.97, O 2.32, O 2.65", "guest_moves_Å": 2.6, "film's_largest_move_Å": 1.9, "lesser_sites_passed": 2}, {"top_eV": 2.95, "neighbours_at_the_top_Å": "O 1.94, O 2.09, O 2.11, O 2.12, O 2.60, O 2.69, Al 2.88", "next_site_eV": 1.87, "neighbours_there_Å": "O 1.99, O 2.08, O 2.15, O 2.17, O 2.23, O 2.25", "guest_moves_Å": 2.2, "film's_largest_move_Å": 1.0, "lesser_sites_passed": 2}], "film's_bonds_changed_at_the_end": {"broken": {"Al–O": 14}, "made": {"Al–O": 15}}, "lasting_change_in_the_film_eV": -0.78}}}, "doubts": ["Some of these results are doubtful; see the notes after them."], "notes_on_the_results": {"doubts": ["In cell 1 the guest leaves the film damaged, so a lower way probably exists, which may be a collective one.", "The search in cell 3 was still finding lower chains or sites near its end."]}, "run_times": ["further relaxations at one charge, in r²SCAN at the searches' cutoff, in our DFT code, 4 runs (111 atoms): 88 to 98 s each on one H200.", "a stretch of the search for hops, in r²SCAN at the searches' cutoff, in our DFT code, 8 runs (111 atoms): 535 to 2,012 s each on one H200.", "searches for saddles and their ends with a learned potential, and not DFT, 10 runs (111 atoms): 498 to 1,027 s each on one shared H100.", "saddles from proposed paths, in r²SCAN at the searches' cutoff, in our DFT code, 4 runs (111 atoms): 132 to 282 s each on one H200.", "bands that could complete a lower chain, in r²SCAN at the searches' cutoff, in our DFT code, 3 runs (111 atoms): 71 to 102 s each on one H100.", "a stretch of the search for hops, in r²SCAN at the searches' cutoff, in our DFT code, 4 runs (111 atoms): 527 to 1,493 s each on one H100.", "single points in r²SCAN, with the search for lower states, in our DFT code, 17 runs (110 to 111 atoms): 64 to 541 s each on 8 vCPUs (AMD EPYC, AMD EPYC 9755, Intel Xeon 6975P-C).", "single points in r²SCAN, then r²SCAN+rVV10, then PBEsol, with the search for lower states, in our DFT code, 10 runs (111 atoms): 120 to 420 s each on 8 vCPUs (AMD EPYC, AMD EPYC 9755, Intel Xeon).", "single points in HSE06, then DD-PBE0, with the search for lower states, in our DFT code, 4 runs (111 atoms): 26 to 38 s each on one H200.", "single points in HSE06, then DD-PBE0, with the search for lower states, in our DFT code, 6 runs (111 atoms): 26 to 54 s each on one H100.", "relaxations of the film with the guest taken out, in r²SCAN at the searches' cutoff, in our DFT code, 5 runs (110 atoms): 150 to 403 s each on 4 vCPUs (AMD EPYC, AMD EPYC 9755).", "saddles from proposed paths, in r²SCAN at the searches' cutoff, in our DFT code (111 atoms): 219 s on one H100."]}